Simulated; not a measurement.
{"formula": "Zr2CrB6", "space_group": "P6/mmm", "property": "optical response and colour of a metal", "method": {"name": "r²SCAN", "program": "dft", "known_error": "In our tests on 21 metals, its reflectance near 633 nm missed the measured one by 4 percentage points in the median, but by 19 to 28 in copper, TiN and AuAl₂, and in an earlier test by 38 in VN."}, "notes": ["The spectrum is that of independent particles, without local fields or spin–orbit coupling. The free electrons' damping isn't calculated, but taken as 0.1 eV. The transitions between bands are smeared by 0.1 eV, and their lifetimes, which would smooth peaks and dips, are left out.", "A reflectance is a flat surface's at normal incidence, and the colour is that of its mirror reflection in daylight. They and ε are means over polarisations. The film is free-standing and has that mean ε, and the sunlight is AM1.5G. The sphere is far smaller than the wavelength, and a value for a range is a mean over photon energy.", "These are the figures of the magnetic order that is given, and can change much with that order. The plasma energy and colour can be far off if the moments are false.", "The lowest plasmon is taken as the first energy at which ε₁ rises through zero with an ε₂ under 2, or under 5 if that zero is sharp. The strongest peak of energy loss can lie far higher. Over 8 eV ε₁ often grazes zero, so the plasmon can be many eV wide, and another zero could have counted. Its energy hasn't been tested against measurement.", "The remaining notes are on the crystal's structure and ground state.", "r²SCAN puts the magnetic metals Cr, Fe and Co too low in energy beside many of their compounds, so one that has been made can seem unstable, most of all where that element is among its competing phases.", "r²SCAN can give a metal moments that are too large, or that the real one lacks, and can choose the wrong order."], "structure": {"cell": {"a": 5.383, "c": 3.444}, "sites": [["Zr", "2c", "1/3", "2/3", 0], ["Cr", "1a", 0, 0, 0], ["B", "6k", 0.3276, 0, 0.5]], "relaxed_in": "r²SCAN", "starting_structure": "a guess, made by putting other elements into a known structure and scaling its cell"}, "values": {"unscreened_plasma_energy_of_free_electrons_eV": 3.3, "polarisation_of_plasmon_and_onset": "none, as they are those of the mean ε", "lowest_plasmon_eV": 21.26, "interband_onset_eV": null, "reflectance_percent": {"450 nm": 46, "550 nm": 47, "633 nm": 46, "650 nm": 46}, "permittivity_at_633_nm": {"ε1": 5.8, "ε2": 16}, "interband_ε2": {"0.5 eV": 62, "0.75 eV": 43, "1 eV": 34, "1.25 eV": 24, "1.5 eV": 19, "2 eV": 16, "3 eV": 15, "5 eV": 9.8}, "colour_CIELAB": {"L*": 74, "a*": -2, "b*": 0, "C*": 2}, "sunlight_absorbed_by_an_opaque_piece_percent": 47, "daylight_through_a_10_nm_film_percent": 26, "width_of_hyperbolic_range_eV": 0.0, "absorption_of_a_small_sphere_in_water_um2_per_um3": {"400 to 700 nm": 13, "700 to 1350 nm": 6.1}, "mean_interband_ε2_from_800_to_2500_nm": 35}, "ground_state": {"method": "r²SCAN", "program": "dft", "energy_above_hull_meV_per_atom": 81, "magnetic_order": "ferromagnetic"}, "notes_on_the_results": {"notes": ["The free electrons' plasma energy is 3.30 eV (3.3 across c and 3.4 along c). The mean ε₁ first rises through zero at 1.37 eV, but with an ε₂ of 21 that is too damped to count as a plasmon. The lowest zero that is sharp, or has little loss, is the plasmon at 21.26 eV.", "The mean ε₂ of the transitions between bands is already over 1 at 0.3 eV, the lowest energy that is looked at, so no onset is given. A clear window, in which it stays under 1 just above the plasmon, is looked for only where the plasmon lies under 5 eV.", "At 633 nm, depending on the polarisation, it reflects 44% across c and 48% along c, a contrast of 4 points.", "The absorption of a small sphere of it in water has no strong, clear peak between 0.5 and 5 eV, but rises to 44 μm² per μm³ by 5 eV. The sphere's plasmon needs ε₁ near −3.5 and a small ε₂.", "From 4.04 eV to 6.52 eV, ε₁ is negative for one polarisation and positive for another, and that is the widest of several such stretches. But to count as hyperbolic it has to be larger in size than ε₂ in both, and no such range is 0.05 eV wide. Within that stretch it comes nearest at 5.36 eV, where ε is 1.8 + 9.9i across c and −1.8 + 9.8i along c."]}, "run_times": {"this_property": ["r²SCAN single point with independent-particle optics (9 atoms, 1,134 k-points, 77 bands, k·p interpolation between the k-points, spin-polarised): 68 s on 4 vCPUs (Intel Xeon)."]}}